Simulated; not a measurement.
{"formula": "Ti2PS", "space_group": "R3m", "property": "optical response and colour of a metal", "method": {"name": "r²SCAN", "program": "dft", "known_error": "In our tests on 21 metals, its reflectance near 633 nm missed the measured one by 4 percentage points in the median, but by 19 to 28 in copper, TiN and AuAl₂, and in an earlier test by 38 in VN."}, "notes": ["The spectrum is that of independent particles, without local fields or spin–orbit coupling. The free electrons' damping isn't calculated, but taken as 0.1 eV. The transitions between bands are smeared by 0.1 eV, and their lifetimes, which would smooth peaks and dips, are left out.", "A reflectance is a flat surface's at normal incidence, and the colour is that of its mirror reflection in daylight. They and ε are means over polarisations. The film is free-standing and has that mean ε, and the sunlight is AM1.5G. The sphere is far smaller than the wavelength, and a value for a range is a mean over photon energy. The dip is the lowest clear local minimum from 390 to 750 nm, and its place is only rough.", "The lowest plasmon is taken as the first energy at which ε₁ rises through zero with an ε₂ under 2, or under 5 if that zero is sharp. The strongest peak of energy loss can lie far higher. Over 8 eV ε₁ often grazes zero, so the plasmon can be many eV wide, and another zero could have counted. Its energy hasn't been tested against measurement."], "structure": {"cell": {"a": 3.441, "c": 18.063}, "sites": [["Ti", "3a", 0, 0, 0], ["Ti", "3a", 0, 0, 0.1803], ["P", "3a", 0, 0, 0.5902], ["S", "3a", 0, 0, 0.4212]], "relaxed_in": "r²SCAN", "starting_structure": "a calculated one from the Alexandria database"}, "values": {"unscreened_plasma_energy_of_free_electrons_eV": 3.83, "least_unscreened_plasma_energy_over_polarisations_eV": 3.67, "polarisation_of_plasmon_and_onset": "along c", "lowest_plasmon_eV": 20.65, "interband_onset_eV": null, "reflectance_percent": {"450 nm": 34, "550 nm": 47, "633 nm": 57, "650 nm": 58}, "permittivity_at_633_nm": {"ε1": -5.7, "ε2": 15}, "dip_in_reflectance": {"wavelength_nm": 440, "reflectance_percent": 33}, "interband_ε2": {"0.5 eV": 67, "0.75 eV": 43, "1 eV": 26, "1.25 eV": 23, "1.5 eV": 22, "2 eV": 13, "3 eV": 9.3, "5 eV": 8.5}, "plasmonic_quality_−ε1/ε2_at_633_nm": 0.39, "colour_CIELAB": {"L*": 75, "a*": 3, "b*": 15, "C*": 16}, "sunlight_absorbed_by_an_opaque_piece_percent": 46, "daylight_through_a_10_nm_film_percent": 38, "width_of_hyperbolic_range_eV": 0.0, "absorption_of_a_small_sphere_in_water_um2_per_um3": {"400 to 700 nm": 21, "700 to 1350 nm": 6.2}, "mean_interband_ε2_from_800_to_2500_nm": 32}, "ground_state": {"method": "r²SCAN", "program": "dft", "energy_above_hull_meV_per_atom": 120, "magnetic_order": "none"}, "notes_on_the_results": {"notes": ["The free electrons' plasma energy is 3.83 eV (3.7 across c and 4.1 along c). The plasmon is given for light polarised along c, where the crystal conducts best. That polarisation's ε₁ first rises through zero at 1.19 eV, but with an ε₂ of 21 that is too damped to count as a plasmon. The lowest zero that is sharp, or has little loss, is the plasmon at 20.65 eV.", "Up to 8 eV, the mean ε₂ of the transitions between bands has local peaks of 11 at 4.5 eV and 8.7 at 6.5 eV. For light polarised along c, the ε₂ of the transitions between bands is already over 1 at 0.3 eV, the lowest energy that is looked at, so no onset is given. A clear window, in which it stays under 1 just above the plasmon, is looked for only where the plasmon lies under 5 eV.", "At 633 nm, depending on the polarisation, it reflects 55% across c and 63% along c, a contrast of 8 points.", "Between 0.5 and 5 eV, a small sphere of it in water absorbs with its most prominent peak at 2.48 eV, where its cross-section for each volume is 26 μm² per μm³ and ε is −0.56 + 8.7i for the polarisation that absorbs most. By 5 eV that cross-section has risen further, to 55. The sphere's plasmon needs ε₁ near −3.5 and a small ε₂.", "From 5.09 eV to 5.80 eV, ε₁ is negative for one polarisation and positive for another, and that is the widest of several such stretches. But to count as hyperbolic it has to be larger in size than ε₂ in both, and no such range is 0.05 eV wide. Within that stretch it comes nearest at 5.51 eV, where ε is 1.4 + 6.9i across c and −1.3 + 6.1i along c."]}, "run_times": {"this_property": ["r²SCAN single point with independent-particle optics (4 atoms, 1,323 k-points, 49 bands, k·p interpolation between the k-points): 58 s on 4 vCPUs (Intel Xeon)."]}}